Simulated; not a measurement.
{"formula": "ZrRuAl3", "space_group": "Pm-3m", "property": "Mössbauer parameters", "of": {"nucleus": "99Ru"}, "method": {"name": "r²SCAN", "program": "dft", "known_error": "In our tests its isomer shifts missed 11 measured ones by 0.06 mm/s on average, of a range of 1.9."}, "notes": ["The parameters are for atoms at rest. Velocities are for the γ ray of 89.4 keV. The coupling is eQVzz, for the excited level's tabulated quadrupole moment Q of +231 mb (Stone, IAEA, INDC(NDS)-0833, 2021).", "The isomer shift is against Ru metal, from the density at the nucleus by a straight line that is fitted to the measured shifts of 11 sites. Four of those are complex ions, which we calculated in salts of our own choice. We haven't compared this nucleus's calculated couplings with measured ones."], "structure": {"cell": {"a": 6.255}, "sites": [["Zr", "3c", 0, 0.5, 0.5], ["Ru", "3d", 0.5, 0, 0], ["Al", "1b", 0.5, 0.5, 0.5], ["Al", "8g", 0.2124, 0.2124, 0.2124]], "relaxed_in": "r²SCAN", "starting_structure": "a calculated one from the Alexandria database"}, "values": {"sites": {"Ru": {"isomer_shift_mm_per_s": -0.28, "quadrupole_coupling_mm_per_s": 0.26, "Vzz_1e21_V_per_m2": 3.36, "asymmetry": 0, "Vzz_axis": "along ⟨100⟩"}}}, "ground_state": {"method": "r²SCAN", "program": "dft", "energy_above_hull_meV_per_atom": 73, "magnetic_order": "none"}, "notes_on_the_results": {"notes": ["By Löwdin's projections, Ru's d orbitals hold 7.62 electrons, and dxy + dx²−y² − (dxz + dyz)/2 − dz² is +0.08, with z along the axis of Vzz. These counts move charge from anions to cations, so they compare only between sites with like neighbours, and to about 0.03 electron. A positive imbalance makes Vzz more positive, but uneven p orbitals, which aren't counted, often outweigh it."]}, "run_times": {"this_property": ["r²SCAN single point with electric field gradients, 2 runs (15 atoms): 12 s (500 k-points) and 25 s (864 k-points) on 4 vCPUs (Intel Xeon).", "r²SCAN single point (15 atoms, 500 k-points): 26 s on 4 vCPUs (Intel Xeon).", "Together these used 4.2 vCPU-minutes."]}}